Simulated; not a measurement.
{"formula": "CoRh4CuGa2", "space_group": "P4/mmm", "property": "orbital make-up of the electronic states", "method": {"name": "r²SCAN, with Löwdin's projections of the states", "program": "our DFT code", "known_error": "In our tests on 61 crystals, our DFT code and VASP agreed within 0.05 eV on a centre and 1 point on a share nine times in ten, but another choice of orbitals often changes a share by 10 to 60% of itself, and typically moves a centre by 0.1 eV, or by 0.3 for an early metal's d and 0.7 for a metal's p."}, "notes": ["Our DFT code projects the states on free atoms' orbitals, made orthogonal by Löwdin's method, and our own script averages over energy, so counts and shares are approximate.", "A shell's centre is the mean energy of the middle 80% of its filled states, over all its element's atoms, and its marks are the means around their 10% and 90% points. Its count includes its share of the bonds, so a formally empty shell has one too.", "Energies are from the Fermi level, and states are counted down to −12 eV, or −17 for Ga 4s and Ga 4p. A shell may have gaps between its marks, so its centre is a mean and needn't be a level. Weight in a distant band can pull a mark far out, and the centre too.", "Densities of states are of both spins, and are converged to about 5%, except beside narrow peaks and in dips. Those at the Fermi level are averaged over about 0.1 eV, so beside a steep edge they take in its tail.", "The rest of the states lies in shells that aren't named, such as most elements' outer s, or in no orbital, as between the atoms. Most metals' empty p shells aren't projected on, so their neighbours' counts and shares take in part of that weight.", "The remaining notes are on the crystal's structure and ground state.", "r²SCAN puts the magnetic metals Cr, Fe and Co too low in energy beside many of their compounds, so one that has been made can seem unstable, most of all where that element is among its competing phases.", "r²SCAN can give a metal moments that are too large, or that the real one lacks, and can choose the wrong order."], "structure": {"cell": {"a": 4.217, "c": 5.903}, "sites": [["Co", "1a", 0, 0, 0], ["Rh", "4i", 0, 0.5, 0.2489], ["Cu", "1d", 0.5, 0.5, 0.5], ["Ga", "1b", 0, 0, 0.5], ["Ga", "1c", 0.5, 0.5, 0]], "relaxed_in": "r²SCAN", "starting_structure": "a calculated one from the Open Quantum Materials Database"}, "values": {"filled_shells": {"Co 3d": {"electrons_per_atom": 7.5, "centre_eV": -3.04, "lower_mark_eV": -4.9, "upper_mark_eV": -0.6}, "Rh 4d": {"electrons_per_atom": 8.4, "centre_eV": -2.54, "lower_mark_eV": -4.9, "upper_mark_eV": -0.6}, "Cu 3d": {"electrons_per_atom": 9.7, "centre_eV": -2.42, "lower_mark_eV": -4.0, "upper_mark_eV": -0.9}, "Ga 4s": {"electrons_per_atom": 1.2, "centre_eV": -7.27, "lower_mark_eV": -8.8, "upper_mark_eV": -2.3}, "Ga 4p": {"electrons_per_atom": 2.2, "centre_eV": -3.92, "lower_mark_eV": -6.1, "upper_mark_eV": -1.2}}, "states_at_the_fermi_level_per_eV_per_atom": 0.46, "mean_states_per_eV_per_atom_in_ranges_from_the_fermi_level": {"−1.5 to 0 eV": 1.19, "−0.3 to 0 eV": 0.78, "0 to 0.3 eV": 0.4, "0 to 1.5 eV": 0.48}, "shares_at_the_fermi_level_percent": {"Rh 4d": 66, "Co 3d": 12, "Cu 3d": 9, "Ga 4p": 6, "Ga 4s": 1, "the rest": 5}, "states_at_the_fermi_level_per_eV_per_atom_of_its_element": {"Co 3d": 0.44, "Rh 4d": 0.61, "Cu 3d": 0.35, "Ga 4s": 0.027, "Ga 4p": 0.11}}, "ground_state": {"method": "r²SCAN", "program": "our DFT code", "energy_above_hull_meV_per_atom": 27, "magnetic_order": "ferromagnetic"}, "notes_on_the_results": {"notes": ["Within 1.5 eV of the Fermi level the density of states, per eV and atom and averaged over about 0.1 eV, is highest (1.98) at the lower end of that range. Within 1.5 eV of the Fermi level it is lowest (0.36) at +1.40 eV."]}, "run_times": {"this_property": ["Our DFT code, r²SCAN single point with density of states (8 atoms, 486 k-points, 2,816-point k-mesh for the density of states, spin-polarised): 37 s on 16 vCPUs (AMD EPYC)."]}}